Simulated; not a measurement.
{"formula": "Y2Ir3Si", "space_group": "P6_3/mmc", "property": "plasma frequency and Fermi velocity", "method": {"name": "r²SCAN", "program": "The DFT code and BoltzTraP2 26.3.1", "known_error": "In our tests on 28 metals, its plasma frequencies missed the measured ones by 13% in the median and were mostly too high, most of all in the magnets Fe and FeSn, at 1.7 and 2.6 times the measured."}, "notes": ["BoltzTraP2 interpolated the bands from 3536 irreducible k-points. The sums over the Fermi surface are at 300 K, without spin–orbit coupling. The plasma frequency is Drude's, unscreened. All electrons are taken to have one mean free path λ, which isn't calculated. Correlations that make electrons heavier are left out."], "caution": "The crystal's structure or ground state is in some doubt; see the notes after the results.", "structure": {"cell": {"a": 5.519, "c": 7.88}, "sites": [["Y", "4f", "1/3", "2/3", 0.0625], ["Ir", "6h", 0.8323, 0.6646, 0.25], ["Si", "2a", 0, 0, 0]], "relaxed_in": "r²SCAN", "starting_structure": "a calculated one from the Alexandria database"}, "values": {"plasma_frequency_eV": 3.31, "rms_fermi_velocity_1e5_m_per_s": 3.65, "resistivity_times_mean_free_path_1e-16_ohm_m2": 17.5, "lowest_plasma_frequency_eV": 2.68, "highest_plasma_frequency_eV": 4.28, "resistivity_times_mean_free_path_along_best_axis_1e-16_ohm_m2": 11.5, "resistivity_times_mean_free_path_along_worst_axis_1e-16_ohm_m2": 23.9}, "ground_state": {"method": "r²SCAN", "program": "dft", "energy_above_hull_meV_per_atom": 31, "magnetic_order": "none"}, "notes_on_the_results": {"notes": ["The plasma frequency is 2.68 eV in the ab plane and 4.28 along c, with a root mean square of 3.31. On their own k-mesh, these sums have 0.54 states per eV and atom at the Fermi level.", "The resistivity times λ is 23.9 × 10⁻¹⁶ Ω m² in the ab plane and 11.5 along c, with a harmonic mean of 17.5.", "The remaining notes are on the crystal's structure and ground state.", "Another structure of this formula, one from Alexandria in space group R-3m, lies 9 meV per atom below the crystal."]}, "run_times": {"this_property": ["r²SCAN single point with band energies (12 atoms, 245 k-points, bands at 48 k-points): 18 s on 4 vCPUs (AMD EPYC).", "r²SCAN single point with band energies, 14 runs (12 atoms, 245 k-points): from 8 s (bands at 320 k-points) to 30 s (bands at 884 k-points) on 16 vCPUs (AMD EPYC), summing to 4.0 min.", "BoltzTraP2, band interpolation and Boltzmann transport, 5 runs (12 atoms, 8 bands): from 4 s (48 irreducible k-points) to 17 s (1,296 irreducible k-points) on 4 vCPUs (AMD EPYC), summing to 35 s.", "BoltzTraP2, band interpolation and Boltzmann transport (12 atoms, 8 bands, 3,536 irreducible k-points): 71 s on 32 vCPUs (Intel Xeon).", "Together these used 1.7 vCPU-hours."]}}